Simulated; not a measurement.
{"formula": "CaPd2Au", "space_group": "R-3m", "property": "electric field gradients and quadrupole couplings", "method": {"name": "r²SCAN", "program": "our DFT code", "known_error": "These runs use's own PAW data, which differ from the ground state's."}, "notes": ["The gradients are for atoms at rest. Vzz is the tensor's principal value of largest size. A coupling is the size of eQVzz/h, for the isotope's tabulated quadrupole moment Q (Stone, IAEA, INDC(NDS)-0833, 2021). A site's number counts its element's sites in the structure's order.", "Spin–orbit coupling is left out, which can move the gradients at and beside Au. In our tests it moved some heavy elements' by next to nothing, and Bi's in Bi₂Se₃ by over half."], "caution": "Some of these results are doubtful; see the notes after them.", "values": {"sites": {"Ca1": {"Vzz_1e21_V_per_m2": 2.77, "asymmetry": 0.0, "isotope": "43Ca", "quadrupole_coupling_size_MHz": 2.73, "highest_NQR_line_MHz": 0.586}, "Ca2": {"Vzz_1e21_V_per_m2": 0.53, "asymmetry": 0.0, "isotope": "43Ca", "quadrupole_coupling_size_MHz": 0.519, "highest_NQR_line_MHz": 0.111}, "Pd": {"Vzz_1e21_V_per_m2": -8.43, "asymmetry": 0.77, "isotope": "105Pd", "quadrupole_coupling_size_MHz": 135, "highest_NQR_line_MHz": 37.0}, "Au1": {"Vzz_1e21_V_per_m2": -30.5, "asymmetry": 0.0, "Vzz_axis": "along c", "isotope": "197Au", "quadrupole_coupling_size_MHz": 403, "highest_NQR_line_MHz": 202}, "Au2": {"Vzz_1e21_V_per_m2": -23.6, "asymmetry": 0.0, "Vzz_axis": "along c", "isotope": "197Au", "quadrupole_coupling_size_MHz": 313, "highest_NQR_line_MHz": 156}}}, "structure": {"cell": {"a": 5.439, "c": 26.831}, "sites": [["Ca", "3a", 0, 0, 0], ["Ca", "6c", 0, 0, 0.1389], ["Pd", "18h", 0.1649, 0.8351, 0.2485], ["Au", "3b", 0, 0, 0.5], ["Au", "6c", 0, 0, 0.3332]], "relaxed_in": "r²SCAN", "starting_structure": "a guess, made by putting other elements into another crystal's structure, and relaxing or resizing it with learned potentials"}, "ground_state": {"method": "r²SCAN", "program": "our DFT code", "energy_above_hull_meV_per_atom": 0, "magnetic_order": "none"}, "notes_on_the_results": {"notes": ["By Löwdin's projections in our DFT code, Au1's d orbitals hold 9.66 electrons, and dxy + dx²−y² − (dxz + dyz)/2 − dz² is +0.04, with z along the axis of Vzz; Au2's d orbitals hold 9.72 electrons, and dxy + dx²−y² − (dxz + dyz)/2 − dz² is +0.04, with z along the axis of Vzz. These counts move charge from anions to cations, so they compare only between sites with like neighbours, and to about 0.03 electron. A positive imbalance makes Vzz more positive, but uneven p orbitals, which aren't counted, often outweigh it.", "The gradient at Pd is what is left of large parts that cancel. In our repeats of gradients over 0.3 × 10²¹ V/m² that passed our other checks, our DFT code's and VASP's sizes differed by over a quarter at 3 of 36 sites of Pd.", "The gradient at Au1 and Au2 is less sure than the known error says. Those of linear gold(I) were 11 to 38% too small, and those of square-planar gold(III) up to 1.9 mm/s off, most of all where the measured one is near zero.", "At Ca1, Ca2 and Pd, a coarser mesh of k-points may change the gradient by up to a quarter, or by 0.04 × 10²¹ V/m² where it is small.", "The remaining notes are on the crystal's structure and ground state.", "Learned potentials relaxed some other structures of this formula and put them higher, and DFT didn't calculate them, so one may still be lower."]}, "run_times": {"this_property": ["Our DFT code, r²SCAN single point with electric field gradients (12 atoms, 864 k-points): 99 s on 4 vCPUs (Intel Xeon).", "Our DFT code, r²SCAN single point with electric field gradients on a coarser k-mesh as a check (12 atoms, 500 k-points): 94 s on 4 vCPUs (Intel Xeon).", "Our DFT code, r²SCAN single point (12 atoms, 500 k-points): 40 s on 4 vCPUs (AMD EPYC).", "Together these used 16 vCPU-minutes."]}}